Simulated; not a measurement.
{"material": "AgMg(110) on TiSi-ended Ti₅Si₃(10−11) (Mn₅Si₃ structure)", "family": "metal films on silicides and a germanide", "design": {"metal": "AgMg(110)", "substrate": "Ti5Si3(10-11):TiSi"}, "interface": "AgMg(110) on TiSi-ended Ti₅Si₃(10−11) (Mn₅Si₃ structure)", "metal_structure": "caesium chloride", "model": "A clean film on a clean face, at 0 K. It is strained to a common cell with at least six of its atoms to a layer, and never to a smaller one or a multiple of that, even where the two lattices match, so it usually meets the face at many different sites. The work of adhesion is the work to part them, or twice the metal's surface energy if that is less. The contact angle follows from it by the Young–Dupré equation.", "method": "r²SCAN+rVV10 with PAW at 450 eV, in the DFT code. The learned potential PET-MAD searched for the face's reconstruction and the film's placing, and DFT relaxed the lowest that it found, with the ceramic's lower half held and the film's outer layers rigid. There is no dipole correction. Each material's crystal and surface energy, and an insulator's band edges, were calculated once beforehand, and aren't among this design's timed runs.", "check_against_measurements": {"summary": "No measurement of wetting was found for these crystals, so the values are unchecked. On insulating oxides and halides, the same method's changes were 0.73 J/m² off, against 0.84 for predicting none.", "properties": {}}, "warnings": ["This face's ending names its highest atoms, or an ionic crystal's highest cation, which needn't make up its whole outer plane.", "To fit the cell, the film is strained by over 7% in one direction, far more than a thick film would hold. The work to part is that strained film's, while the metal's surface energy, which sets the contact angle and caps the work of adhesion, is the unstrained one.", "The film is perfectly ordered, and none of its elements is let gather at a face. Its contact angle is only formal."], "caution": "Some of these results are doubtful; see the notes after them.", "work_of_adhesion_J_per_m2": 2.18, "work_to_part_J_per_m2": 2.39, "work_to_part_before_sides_relax_J_per_m2": 2.96, "work_to_part_by_PET_MAD_J_per_m2": 2.09, "given_back_as_sides_relax_J_per_m2": {"film": 0.49, "ceramic": 0.09}, "contact_angle_degrees": 0, "metal_surface_energy_J_per_m2": 1.09, "ceramic_surface_energy_mean_of_both_faces_J_per_m2": 2.6, "first_layer_above_highest_ceramic_atom_angstrom": 1.41, "first_layer_to_nearest_ceramic_atom": {"Ag–Ti": {"least_angstrom": 2.76, "mean_angstrom": 2.9, "film_atoms": 8, "film_atoms_near_the_least": 7, "near_means_within_angstrom": 0.35}, "Ag–Si": {"least_angstrom": 2.51, "mean_angstrom": 3.22, "film_atoms": 8, "film_atoms_near_the_least": 4, "near_means_within_angstrom": 0.35}, "Mg–Ti": {"least_angstrom": 2.81, "mean_angstrom": 3.06, "film_atoms": 8, "film_atoms_near_the_least": 6, "near_means_within_angstrom": 0.35}, "Mg–Si": {"least_angstrom": 2.59, "mean_angstrom": 2.76, "film_atoms": 8, "film_atoms_near_the_least": 7, "near_means_within_angstrom": 0.35}}, "in_the_top_angstrom_of_a_cell_of_the_bare_face": "3 Ti and 3 Si", "area_angstrom2": 122.1, "film_principal_strains": [0.0701, -0.0672], "angle_as_laid_between_film_shortest_in_plane_bond_and_face_shortest_repeat_degrees": 31.1, "k_mesh": [3, 2, 1], "crystals": ["Ti₅Si₃ is indexed in P63/mcm, with a = 7.432 Å, c = 5.100 Å, as DFT relaxed it. It started from the Crystallography Open Database's entry 1541130, which PET-MAD relaxed first.", "AgMg is indexed in Pm-3m, with a = 3.288 Å, as DFT relaxed it. It started from the Crystallography Open Database's entry 1509456, which PET-MAD relaxed first."], "structure_relaxed_by_PET_MAD": {"cell_angstrom": [[-5.95, 6.771, 0.0], [-12.077, -6.771, 0.0], [0.0, 0.0, 31.106]], "elements": ["Ti", "Ti", "Ti", "Ti", "Si", "Si", "Ti", "Ti", "Ti", "Ti", "Si", "Si", "Ti", "Ti", "Si", "Si", "Ti", "Ti", "Ti", "Ti", "Si", "Si", "Ti", "Ti", "Ti", "Ti", "Si", "Si", "Ti", "Ti", "Si", "Si", "Ti", "Ti", "Ti", "Ti", "Si", "Si", "Ti", "Ti", "Ti", "Ti", "Si", "Si", "Ti", "Ti", "Si", "Si", "Ti", "Ti", "Ti", "Ti", "Si", "Si", "Ti", "Ti", "Ti", "Ti", "Si", "Si", "Ti", "Ti", "Si", "Si", "Ti", "Ti", "Ti", "Ti", "Si", "Si", "Ti", "Ti", "Ti", "Ti", "Si", "Si", "Ti", "Ti", "Si", "Si", "Ti", "Ti", "Ti", "Ti", "Si", "Si", "Ti", "Ti", "Ti", "Ti", "Si", "Si", "Ti", "Ti", "Si", "Si", "Mg", "Mg", "Mg", "Mg", "Mg", "Mg", "Mg", "Mg", "Ag", "Ag", "Ag", "Ag", "Ag", "Ag", "Ag", "Ag", "Mg", "Mg", "Mg", "Mg", "Mg", "Mg", "Mg", "Mg", "Ag", "Ag", "Ag", "Ag", "Ag", "Ag", "Ag", "Ag", "Mg", "Mg", "Mg", "Mg", "Mg", "Mg", "Mg", "Mg", "Ag", "Ag", "Ag", "Ag", "Ag", "Ag", "Ag", "Ag", "Mg", "Mg", "Mg", "Mg", "Mg", "Mg", "Mg", "Mg", "Ag", "Ag", "Ag", "Ag", "Ag", "Ag", "Ag", "Ag"], "positions_angstrom": [[-3.651, 2.605, 5.5], [-12.665, 2.605, 5.5], [-10.896, -4.0, 5.7], [-7.832, 2.77, 5.7], [-3.85, 0.12, 5.846], [-12.864, 0.12, 5.846], [-1.268, 0.476, 5.846], [-10.282, 0.476, 5.846], [-5.739, 4.661, 6.399], [-8.802, -2.11, 6.399], [-7.718, 0.254, 6.165], [-16.731, 0.254, 6.165], [-14.76, -1.541, 6.44], [-5.746, -1.541, 6.44], [-13.372, -3.731, 6.533], [-10.308, 3.04, 6.533], [-5.732, 1.572, 7.215], [-14.746, 1.572, 7.215], [-11.75, -1.807, 7.283], [-8.686, 4.964, 7.283], [-4.104, 3.46, 7.873], [-7.168, -3.311, 7.873], [-2.686, 1.252, 7.895], [-11.7, 1.252, 7.895], [-11.771, -4.865, 8.243], [-8.707, 1.906, 8.243], [-9.792, -0.498, 8.226], [-6.728, 6.273, 8.226], [-16.212, -0.82, 8.548], [-7.198, -0.82, 8.548], [-13.636, -0.396, 8.6], [-4.622, -0.396, 8.6], [-6.443, 3.924, 9.23], [-9.506, -2.847, 9.23], [-13.966, -2.857, 9.218], [-10.902, 3.914, 9.218], [-6.73, 1.439, 9.786], [-9.794, -5.332, 9.786], [-4.148, 1.856, 9.914], [-13.162, 1.856, 9.914], [-11.693, -0.834, 10.229], [-2.68, -0.834, 10.229], [-1.565, 1.589, 10.231], [-10.578, 1.589, 10.231], [-17.672, -0.161, 10.554], [-8.658, -0.161, 10.554], [-4.212, 4.385, 10.652], [-7.276, -2.386, 10.652], [-11.702, -3.864, 11.25], [-8.643, 2.909, 11.249], [-14.642, -0.522, 11.228], [-5.624, -0.522, 11.217], [-10.064, -1.986, 11.826], [-6.988, 4.778, 11.817], [-5.605, 2.541, 11.899], [-8.67, -4.224, 11.906], [-14.646, -3.553, 12.242], [-11.597, 3.22, 12.258], [-3.678, 0.783, 12.24], [-12.704, 0.791, 12.251], [-1.086, 0.527, 12.585], [-10.115, 0.53, 12.577], [-7.517, 0.926, 12.628], [-10.578, -5.839, 12.654], [-12.405, -1.512, 13.31], [-3.356, -1.546, 13.274], [-4.77, 5.221, 13.222], [-7.842, -1.554, 13.219], [-12.707, -3.976, 13.885], [-9.676, 2.769, 13.896], [-7.097, 3.195, 13.903], [-10.152, -3.559, 13.91], [-5.572, 0.456, 14.219], [-14.602, 0.485, 14.271], [-4.488, 2.892, 14.259], [-7.556, -3.878, 14.295], [-2.551, 1.146, 14.571], [-11.657, 1.105, 14.615], [-10.158, -1.07, 14.623], [-7.048, 5.673, 14.637], [-14.619, -2.526, 15.16], [-5.598, -2.57, 15.247], [-8.48, 0.79, 15.16], [-11.546, -5.947, 15.213], [-13.012, -0.646, 15.984], [-3.912, -0.681, 15.812], [-11.539, -2.814, 16.094], [-8.512, 3.895, 16.069], [-5.346, 4.561, 16.192], [-8.422, -2.153, 16.075], [-6.45, 2.212, 16.17], [-9.565, -4.492, 16.22], [-3.921, 1.862, 16.605], [-13.016, 2.03, 16.852], [-13.45, -4.425, 16.584], [-10.372, 2.207, 16.426], [-7.505, 6.502, 17.268], [-11.422, 9.326, 18.854], [-12.242, 6.518, 17.074], [-10.391, 3.251, 18.799], [-15.476, 3.82, 18.618], [-10.647, -0.244, 17.459], [-17.426, 1.552, 18.447], [-20.865, 4.344, 18.248], [-9.956, 6.09, 18.6], [-13.66, 10.958, 18.696], [-14.269, 8.215, 17.994], [-12.872, 4.367, 18.556], [-18.119, 4.334, 18.811], [-15.379, -0.094, 17.076], [-20.398, 1.796, 19.009], [-17.359, -1.222, 18.88], [-9.712, 7.47, 21.022], [-6.424, 4.247, 21.13], [-14.465, 8.423, 20.886], [-11.723, 4.785, 21.085], [-17.178, 5.836, 20.932], [-13.854, 2.407, 20.784], [-19.227, 3.275, 21.06], [-15.809, -0.089, 20.823], [-9.1, 4.561, 21.079], [-12.444, 6.987, 19.804], [-14.438, 5.308, 20.962], [-11.256, 1.88, 21.05], [-16.55, 2.834, 20.99], [-19.147, 6.943, 19.12], [-18.788, 0.346, 20.894], [-21.856, 3.688, 20.92], [-7.94, 5.798, 23.281], [-10.915, 9.183, 23.281], [-13.191, 6.644, 23.281], [-10.216, 3.258, 23.281], [-15.466, 4.105, 23.281], [-12.492, 0.72, 23.281], [-17.742, 1.566, 23.281], [-20.717, 4.951, 23.281], [-10.566, 6.221, 23.281], [-13.54, 9.606, 23.281], [-15.816, 7.067, 23.281], [-12.841, 3.682, 23.281], [-18.092, 4.528, 23.281], [-15.117, 1.143, 23.281], [-20.367, 1.989, 23.281], [-17.392, -1.396, 23.281], [-9.428, 7.49, 25.606], [-6.453, 4.105, 25.606], [-14.678, 8.337, 25.606], [-11.703, 4.951, 25.606], [-16.954, 5.798, 25.606], [-13.979, 2.412, 25.606], [-19.23, 3.259, 25.606], [-16.255, -0.127, 25.606], [-9.078, 4.528, 25.606], [-12.053, 7.914, 25.606], [-14.329, 5.374, 25.606], [-11.354, 1.989, 25.606], [-16.604, 2.835, 25.606], [-19.579, 6.221, 25.606], [-18.88, 0.296, 25.606], [-21.855, 3.682, 25.606]]}, "structure_relaxed_by_DFT": {"cell_angstrom": [[-5.95, 6.771, 0.0], [-12.077, -6.771, 0.0], [0.0, 0.0, 31.106]], "elements": ["Ti", "Ti", "Ti", "Ti", "Si", "Si", "Ti", "Ti", "Ti", "Ti", "Si", "Si", "Ti", "Ti", "Si", "Si", "Ti", "Ti", "Ti", "Ti", "Si", "Si", "Ti", "Ti", "Ti", "Ti", "Si", "Si", "Ti", "Ti", "Si", "Si", "Ti", "Ti", "Ti", "Ti", "Si", "Si", "Ti", "Ti", "Ti", "Ti", "Si", "Si", "Ti", "Ti", "Si", "Si", "Ti", "Ti", "Ti", "Ti", "Si", "Si", "Ti", "Ti", "Ti", "Ti", "Si", "Si", "Ti", "Ti", "Si", "Si", "Ti", "Ti", "Ti", "Ti", "Si", "Si", "Ti", "Ti", "Ti", "Ti", "Si", "Si", "Ti", "Ti", "Si", "Si", "Ti", "Ti", "Ti", "Ti", "Si", "Si", "Ti", "Ti", "Ti", "Ti", "Si", "Si", "Ti", "Ti", "Si", "Si", "Mg", "Mg", "Mg", "Mg", "Mg", "Mg", "Mg", "Mg", "Ag", "Ag", "Ag", "Ag", "Ag", "Ag", "Ag", "Ag", "Mg", "Mg", "Mg", "Mg", "Mg", "Mg", "Mg", "Mg", "Ag", "Ag", "Ag", "Ag", "Ag", "Ag", "Ag", "Ag", "Mg", "Mg", "Mg", "Mg", "Mg", "Mg", "Mg", "Mg", "Ag", "Ag", "Ag", "Ag", "Ag", "Ag", "Ag", "Ag", "Mg", "Mg", "Mg", "Mg", "Mg", "Mg", "Mg", "Mg", "Ag", "Ag", "Ag", "Ag", "Ag", "Ag", "Ag", "Ag"], "positions_angstrom": [[-3.651, 2.605, 5.5], [-12.665, 2.605, 5.5], [-10.896, -4.0, 5.7], [-7.832, 2.77, 5.7], [-3.85, 0.12, 5.846], [-12.864, 0.12, 5.846], [-1.268, 0.476, 5.846], [-10.282, 0.476, 5.846], [-5.739, 4.661, 6.399], [-8.802, -2.11, 6.399], [-7.718, 0.254, 6.165], [-16.731, 0.254, 6.165], [-14.76, -1.541, 6.44], [-5.746, -1.541, 6.44], [-13.372, -3.731, 6.533], [-10.308, 3.04, 6.533], [-5.732, 1.572, 7.215], [-14.746, 1.572, 7.215], [-11.75, -1.807, 7.283], [-8.686, 4.964, 7.283], [-4.104, 3.46, 7.873], [-7.168, -3.311, 7.873], [-2.686, 1.252, 7.895], [-11.7, 1.252, 7.895], [-11.771, -4.865, 8.243], [-8.707, 1.906, 8.243], [-9.792, -0.498, 8.226], [-6.728, 6.273, 8.226], [-16.212, -0.82, 8.548], [-7.198, -0.82, 8.548], [-13.636, -0.396, 8.6], [-4.622, -0.396, 8.6], [-6.443, 3.924, 9.23], [-9.506, -2.847, 9.23], [-13.966, -2.857, 9.218], [-10.902, 3.914, 9.218], [-6.73, 1.439, 9.786], [-9.794, -5.332, 9.786], [-4.148, 1.856, 9.914], [-13.162, 1.856, 9.914], [-11.693, -0.834, 10.229], [-2.68, -0.834, 10.229], [-1.565, 1.589, 10.231], [-10.578, 1.589, 10.231], [-17.672, -0.161, 10.554], [-8.658, -0.161, 10.554], [-4.212, 4.385, 10.652], [-7.276, -2.386, 10.652], [-11.687, -3.871, 11.243], [-8.635, 2.899, 11.248], [-14.638, -0.524, 11.21], [-5.625, -0.523, 11.197], [-10.065, -1.984, 11.845], [-6.993, 4.774, 11.826], [-5.6, 2.535, 11.893], [-8.664, -4.227, 11.896], [-14.648, -3.569, 12.231], [-11.595, 3.209, 12.252], [-3.676, 0.766, 12.229], [-12.7, 0.781, 12.253], [-1.076, 0.524, 12.577], [-10.106, 0.533, 12.573], [-7.497, 0.905, 12.618], [-10.558, -5.857, 12.64], [-12.402, -1.517, 13.31], [-3.357, -1.556, 13.274], [-4.762, 5.208, 13.199], [-7.822, -1.576, 13.202], [-12.71, -3.977, 13.88], [-9.681, 2.758, 13.911], [-7.087, 3.173, 13.892], [-10.14, -3.598, 13.898], [-5.549, 0.442, 14.204], [-14.573, 0.474, 14.24], [-4.478, 2.878, 14.237], [-7.533, -3.906, 14.278], [-2.555, 1.12, 14.543], [-11.641, 1.041, 14.636], [-10.119, -1.108, 14.583], [-7.039, 5.657, 14.612], [-14.612, -2.53, 15.131], [-5.582, -2.581, 15.235], [-8.455, 0.78, 15.125], [-11.526, -5.94, 15.17], [-13.051, -0.663, 16.053], [-3.913, -0.69, 15.826], [-11.536, -2.814, 16.047], [-8.495, 3.886, 16.03], [-5.307, 4.526, 16.148], [-8.376, -2.201, 16.057], [-6.43, 2.19, 16.153], [-9.543, -4.517, 16.206], [-3.906, 1.87, 16.577], [-12.984, 2.068, 16.816], [-13.43, -4.438, 16.52], [-10.326, 2.19, 16.405], [-7.476, 6.491, 17.217], [-11.424, 9.323, 18.804], [-12.258, 6.496, 17.054], [-10.358, 3.303, 18.743], [-15.441, 3.77, 18.58], [-10.58, -0.276, 17.434], [-17.42, 1.553, 18.401], [-20.791, 4.339, 18.201], [-9.951, 6.092, 18.552], [-13.646, 10.959, 18.659], [-14.254, 8.226, 17.958], [-12.858, 4.337, 18.533], [-18.044, 4.385, 18.764], [-15.407, -0.117, 17.03], [-20.374, 1.762, 18.966], [-17.339, -1.242, 18.807], [-9.728, 7.489, 20.974], [-6.413, 4.218, 21.084], [-14.459, 8.462, 20.835], [-11.713, 4.772, 21.035], [-17.18, 5.824, 20.913], [-13.856, 2.416, 20.767], [-19.213, 3.278, 20.99], [-15.788, -0.082, 20.768], [-9.082, 4.642, 21.019], [-12.431, 7.0, 19.799], [-14.433, 5.322, 20.929], [-11.26, 1.835, 20.931], [-16.55, 2.831, 20.961], [-19.184, 6.948, 19.085], [-18.794, 0.313, 20.877], [-21.838, 3.676, 20.858], [-7.942, 5.8, 23.22], [-10.917, 9.185, 23.22], [-13.193, 6.646, 23.22], [-10.218, 3.26, 23.22], [-15.468, 4.107, 23.22], [-12.494, 0.721, 23.22], [-17.744, 1.568, 23.22], [-20.719, 4.953, 23.22], [-10.568, 6.223, 23.22], [-13.542, 9.608, 23.22], [-15.818, 7.069, 23.22], [-12.843, 3.684, 23.22], [-18.094, 4.53, 23.22], [-15.119, 1.145, 23.22], [-20.369, 1.991, 23.22], [-17.394, -1.394, 23.22], [-9.43, 7.492, 25.545], [-6.455, 4.107, 25.545], [-14.68, 8.339, 25.545], [-11.705, 4.953, 25.545], [-16.956, 5.8, 25.545], [-13.981, 2.414, 25.545], [-19.232, 3.26, 25.545], [-16.257, -0.125, 25.545], [-9.08, 4.53, 25.545], [-12.055, 7.915, 25.545], [-14.331, 5.376, 25.545], [-11.356, 1.991, 25.545], [-16.606, 2.837, 25.545], [-19.581, 6.223, 25.545], [-18.882, 0.298, 25.545], [-21.857, 3.684, 25.545]]}, "work_of_adhesion_is_capped": "The calculated work to part is larger than the metal's own work of cohesion, so the work of adhesion is the latter. The work to part is the interface's, and a margin of under about 0.1 J/m² doesn't settle which would break first.", "notes_on_the_results": {"warnings": ["The first layer's atoms have moved sideways against one another by 0.9 Å in rms, so that layer has turned or rearranged under the rest of the film, and the results are for that structure. In PET-MAD this placing takes 2.09 J/m² to part, against a median of 2.08 for all 16.", "The first layer has been pulled out of shape. For 1 of its 8 Mg, the nearest atom of the film's other layers is 3.78 Å away, against 2.88 Å as it was laid. Parting the film just behind that layer wasn't calculated.", "The ceramic's top, from which the height is taken, is at its highest Ti, and 0.25 Å above the bare face's. Of the atoms in its outer 1 Å, 2 of 6 Ti have risen by 0.17 to 0.25 Å and 2 of 6 Si have risen by 0.11 to 0.22 Å. The rest have kept their heights within 0.1 Å.", "Relaxed from where they part, the two sides would give 2.53 J/m². The work to part is less, since a side lies lower when it's relaxed as it was first made.", "In every placing that PET-MAD tried, some atom left its layer, so this interface is not abrupt."]}, "run_times": ["search of a film's placings with PET-MAD (160 atoms): 264 s on 16 vCPUs (AMD EPYC).", "r²SCAN+rVV10 relaxation of a slab, 6 runs (64 to 160 atoms): 37 to 1,236 s each on 16 vCPUs (AMD EPYC, Intel Xeon)."]}